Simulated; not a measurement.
{"formula": "Cu2SiS3", "space_group": "Cc", "property": "electric field gradients and quadrupole couplings", "method": {"name": "r²SCAN", "program": "dft", "known_error": "In our tests on 74 crystals, 83 quadrupole couplings of various elements lay typically 10% from the measured ones, and within 25% four times in five, though small ones can be far off."}, "notes": ["The gradients are for atoms at rest. Vzz is the tensor's principal value of largest size. A coupling is the size of eQVzz/h, for the isotope's tabulated quadrupole moment Q (Stone, IAEA, INDC(NDS)-0833, 2021). A site's number counts its element's sites in the structure's order.", "The remaining notes are on the crystal's structure and ground state.", "r²SCAN puts Cu's and Ag's filled d levels too high, so such a compound's gap is typically 0.6 to 1.1 eV too narrow, and can close."], "caution": "Some of these results are doubtful; see the notes after them.", "values": {"sites": {"Cu1": {"Vzz_1e21_V_per_m2": 3.6, "asymmetry": 0.57, "Vzz_axis": "at 60° to its shortest bond (to S)", "isotope": "63Cu", "quadrupole_coupling_size_MHz": 19.1, "highest_NQR_line_MHz": 10.1}, "Cu2": {"Vzz_1e21_V_per_m2": 1.71, "asymmetry": 0.2, "Vzz_axis": "at 74° to its shortest bond (to S)", "isotope": "63Cu", "quadrupole_coupling_size_MHz": 9.07, "highest_NQR_line_MHz": 4.57}, "Si": {"Vzz_1e21_V_per_m2": -3.36, "asymmetry": 0.66}, "S1": {"Vzz_1e21_V_per_m2": 10.4, "asymmetry": 0.15, "isotope": "33S", "quadrupole_coupling_size_MHz": 17.4, "highest_NQR_line_MHz": 8.74}, "S2": {"Vzz_1e21_V_per_m2": 10.6, "asymmetry": 0.15, "isotope": "33S", "quadrupole_coupling_size_MHz": 17.8, "highest_NQR_line_MHz": 8.94}, "S3": {"Vzz_1e21_V_per_m2": -10.3, "asymmetry": 0.81, "isotope": "33S", "quadrupole_coupling_size_MHz": 17.2, "highest_NQR_line_MHz": 9.51}}}, "structure": {"cell": {"a": 6.308, "b": 11.102, "c": 6.288, "beta": 108.31}, "sites": [["Cu", "4a", 0, 0.0875, 0], ["Cu", "4a", 0.0003, 0.2551, 0.4978], ["Si", "4a", 0.0216, 0.4152, 0.0203], ["S", "4a", 0.3716, 0.4158, 0.117], ["S", "4a", 0.3824, 0.2387, 0.6178], ["S", "4a", 0.3868, 0.0757, 0.1448]], "relaxed_in": "r²SCAN", "starting_structure": "a calculated one from the Materials Project"}, "ground_state": {"method": "r²SCAN", "program": "dft", "energy_above_hull_meV_per_atom": 6, "magnetic_order": "none"}, "notes_on_the_results": {"notes": ["By Löwdin's projections, Cu1's d orbitals hold 9.81 electrons, and dxy + dx²−y² − (dxz + dyz)/2 − dz² is +0.01, with z along the axis of Vzz; Cu2's d orbitals hold 9.81 electrons, and dxy + dx²−y² − (dxz + dyz)/2 − dz² is +0.01, with z along the axis of Vzz. These counts move charge from anions to cations, so they compare only between sites with like neighbours, and to about 0.03 electron. A positive imbalance makes Vzz more positive, but uneven p orbitals, which aren't counted, often outweigh it.", "Where the asymmetry is near 1, Vzz's sign and axis say little."]}, "run_times": {"this_property": ["r²SCAN single point with electric field gradients (12 atoms, 192 k-points): 14 s on 4 vCPUs (AMD EPYC).", "r²SCAN single point (12 atoms, 192 k-points): 36 s on 4 vCPUs (AMD EPYC).", "Together these used 3.3 vCPU-minutes."]}}